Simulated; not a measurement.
{"formula": "Sn5Se7", "space_group": "C2/m", "property": "Seebeck coefficient against doping and temperature", "of": {"carriers": "holes"}, "method": {"name": "Boltzmann equation at a constant relaxation time, on HSE06's bands with spin–orbit coupling, as our own script fitted them to its levels and r²SCAN's", "program": "The DFT code and BoltzTraP2 26.3.1", "known_error": "In our tests on five undoped semimetals at 300 K, it had the wrong sign in two, and missed the measured coefficients by 8 to 79 μV/K, while it gave another, Fe₂VAl, a false gap of about 1 eV. In later tests with the DFT code on ScAs and WSi₂, whose bands overlap by over 1 eV, it had the right signs, and missed their small coefficients by up to 7 μV/K. Our only test on a doped crystal whose bands overlap by over 0.1 eV in r²SCAN was Cu₃SbSe₄, which is really a semiconductor, and there it missed measured coefficients by up to 370 μV/K. Our checks add no k-points between the lines that a note describes, so a value can occasionally be off by several times what they show, above all where many bands cross near an edge, as in a supercell."}, "notes": ["Each mass is that of one parabolic band with as many holes and the same conductivity or Seebeck coefficient. Those are of the holes alone, and count the undoped crystal's own among them.", "While one sign of carrier conducts, the coefficient depends on how the relaxation time changes with energy, and not on its length. The second set of values has scattering in proportion to the density of states, which in doped crystals missed measurements by more, nearly always falling short, and sometimes had the wrong sign. Among undoped semimetals it had the measured sign in CoSi, NbP, NbAs, TaAs and ScAs, but on r²SCAN's bands not in Fe₂VAl.", "The highest power factor is sought among the dopings of 10¹⁷ to 10²¹ per cm³ that give the coefficient the carriers' own sign, and leave the Fermi level within 0.5 eV of the overlap.", "Doping only moves the Fermi level in the static crystal's bands, which is crude at 10²¹ per cm³. Phonon drag and polarons are left out, and whether the crystal can be so doped or so heated isn't calculated."], "caution": "Some of these results are doubtful; see the notes after them.", "structure": {"cell": {"a": 13.222, "b": 4.012, "c": 12.471, "beta": 104.15}, "sites": [["Sn", "2a", 0, 0, 0], ["Sn", "4i", 0.1245, 0, 0.4388], ["Sn", "4i", 0.3349, 0, 0.1815], ["Se", "2d", 0, 0.5, 0.5], ["Se", "4i", 0.0131, 0, 0.7879], ["Se", "4i", 0.2697, 0, 0.6378], ["Se", "4i", 0.3523, 0, 0.9609]], "relaxed_in": "r²SCAN+rVV10", "starting_structure": "a calculated one from the Alexandria database"}, "values": {"net_doping_per_cm3": [1e+18, 1e+19, 1e+20, 1e+21], "seebeck_coefficient_microvolt_per_K": {"300 K": [-6, -6, 2, 12], "600 K": [2, 3, 11, 22], "900 K": [8, 9, 14, 24]}, "seebeck_coefficient_with_scattering_by_density_of_states_microvolt_per_K": {"300 K": [21, 21, 28, 7], "600 K": [35, 35, 36, 15], "900 K": [42, 42, 41, 21]}, "seebeck_coefficient_by_axis_microvolt_per_K": {"best conducting": {"300 K": [-1, 0, 7, 13], "600 K": [14, 15, 22, 23], "900 K": [24, 24, 28, 25]}, "second": {"300 K": [null, null, null, null], "600 K": [null, null, null, null], "900 K": [null, null, null, null]}, "third": {"300 K": [null, null, null, null], "600 K": [null, null, null, null], "900 K": [null, null, null, null]}}, "conductivity_over_relaxation_time_1e18_per_ohm_m_s": {"300 K": [null, null, null, null], "600 K": [null, null, null, null], "900 K": [null, null, null, null]}, "conductivity_over_relaxation_time_by_axis_1e18_per_ohm_m_s": {"best conducting": {"300 K": [100, 100, 100, 220], "600 K": [120, 120, 120, 200], "900 K": [130, 130, 140, 190]}, "second": {"300 K": [null, null, null, null], "600 K": [null, null, null, null], "900 K": [null, null, null, null]}, "third": {"300 K": [null, null, null, null], "600 K": [null, null, null, null], "900 K": [null, null, null, null]}}, "undoped_seebeck_coefficient_microvolt_per_K": {"300 K": -6, "600 K": 2, "900 K": 8}, "undoped_seebeck_coefficient_with_scattering_by_density_of_states_microvolt_per_K": {"300 K": 21, "600 K": 35, "900 K": 42}, "undoped_seebeck_coefficient_by_axis_microvolt_per_K": {"best conducting": {"300 K": -1, "600 K": 14, "900 K": 24}, "second": {"300 K": null, "600 K": null, "900 K": null}, "third": {"300 K": null, "600 K": null, "900 K": null}}, "undoped_conductivity_over_relaxation_time_1e18_per_ohm_m_s": {"300 K": null, "600 K": null, "900 K": null}, "undoped_conductivity_over_relaxation_time_by_axis_1e18_per_ohm_m_s": {"best conducting": {"300 K": 100, "600 K": 120, "900 K": 130}, "second": {"300 K": null, "600 K": null, "900 K": null}, "third": {"300 K": null, "600 K": null, "900 K": null}}, "undoped_carriers_of_each_sign_per_cm3": {"300 K": 1.7e+20, "600 K": 2.3e+20, "900 K": 3.3e+20}, "fermi_level_below_the_valence_band_top_eV": {"300 K": [0.13, 0.14, 0.16, 0.36], "600 K": [0.14, 0.15, 0.16, 0.36], "900 K": [0.16, 0.16, 0.18, 0.35]}, "conductivity_mass_in_electron_masses": {"300 K": [null, null, null, null], "600 K": [null, null, null, null], "900 K": [null, null, null, null]}, "seebeck_mass_in_electron_masses": {"300 K": [0.68, 0.68, 0.7, null], "600 K": [0.73, 0.73, 0.73, null], "900 K": [0.69, 0.69, 0.68, 0.44]}, "highest_power_factor_over_relaxation_time_1e10_W_per_m_K2_s": {"300 K": null, "600 K": null, "900 K": null}, "doping_at_that_power_factor_per_cm3": {"300 K": null, "600 K": null, "900 K": null}, "seebeck_coefficient_at_that_power_factor_microvolt_per_K": {"300 K": null, "600 K": null, "900 K": null}, "overlap_of_these_bands_eV": 0.25}, "ground_state": {"method": "r²SCAN+rVV10", "program": "dft", "energy_above_hull_meV_per_atom": 28, "magnetic_order": "none"}, "notes_on_the_results": {"notes": ["The bands are r²SCAN's, corrected by a fit to HSE06's own levels at 48 k-points. Near the edges the fit misses a point that is left out of it by about 15 meV, on average.", "The bands have an overlap of 0.25 eV. A narrow gap or an overlap can change much with the method, and these results with it. HSE06 was made self-consistent on a thin k-mesh, which can widen a narrow gap by about 0.05 eV.", "The sums count the calculated bands' states within 1.2 eV of the band edges, with BoltzTraP2's limit on the Fermi function's argument (fd._FD_XMAX) set to 60. For the second set, our script finds the mean squared velocity at each energy in bins of 0.005 meV, on up to eight randomly shifted k-meshes.", "BoltzTraP2 interpolated the bands from 5,486 k-points that symmetry leaves distinct, and misses further points near the edges by about 2 meV. The crystal's lattice planes lie up to 12.1 Å apart, so each k-point near a band edge was put on a line of 16 across the zone, at right angles to those planes. As a check, the sums were repeated with lines of half as many, and with a Fourier series that is smoother from one line to the next, and on a coarser mesh of the interpolated bands, each time with other random shifts. That changes the given tables of Seebeck coefficients and conductivities by 5% or less, with a coefficient's size taken as at least 86 μV/K and at most 500. Any that it changes by over 5%, or doesn't give, is null, as is an axis's coefficient wherever its conductivity is. So is any mass or power factor that rests on one, or itself changes by over 10%, or whose best doping isn't settled.", "If the real crystal has a gap, even HSE06 may leave it too narrow or closed, since the structure was relaxed without one, which can move the bonds that set it.", "The undoped crystal's own electrons and holes change the coefficient by 10 μV/K or more up to 10²⁰ per cm³ at 300 K, up to 10²⁰ at 600 K and up to 10²¹ at 900 K, and the second set's often at heavier doping and lower temperature too. Those values, of which some even have their sign reversed, hang on the overlap, and on giving electrons and holes the same relaxation time.", "The undoped values hang on the overlap, and the coefficient above all on the assumption that electrons and holes have the same relaxation time. At 300 K the two sets disagree even in its sign, so the bands alone don't settle it.", "The values without an axis are for grains of all orientations side by side. In so low a symmetry the axes are the conductivity's principal ones, which are found anew at each doping and temperature. It can conduct under 5% as well along the third as it does at best, so the coefficient there is of little use, and a few carriers of the other sign can set it."]}, "run_times": {"this_property": ["r²SCAN single point (12 atoms, 36 k-points): 10 s on 4 vCPUs (AMD EPYC).", "r²SCAN single point (12 atoms, 288 k-points): 13 s on 16 vCPUs (AMD EPYC).", "r²SCAN single point with band energies, 3 runs (12 atoms, 150 k-points): from 15 s (bands at 30 k-points) to 23 s (bands at 48 k-points) on 16 vCPUs (AMD EPYC), summing to 58 s.", "r²SCAN+SOC single point with band energies, 70 runs (12 atoms, 160 k-points): from 40 s (bands at 6 k-points) to 4.9 min (bands at 87 k-points) on 16 vCPUs, summing to 2.6 h.", "Gaussian-process model of a hybrid's correction to the bands, 4 runs: 2 to 3 s each on 4 vCPUs, summing to 10 s.", "HSE06+SOC single point with band energies, 6 runs (12 atoms, 15 k-points, light settings): from 4.2 min (bands at 6 k-points) to 18 min (bands at 9 k-points) on 32 vCPUs (AMD EPYC), summing to 50 min.", "BoltzTraP2, band interpolation and Boltzmann transport, 4 runs (12 atoms, 6 bands): from 1.9 min (2,750 irreducible k-points) to 6.5 min (5,486 irreducible k-points) on 16 vCPUs, summing to 18 min.", "Together these used 74 vCPU-hours."]}}